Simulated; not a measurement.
{"formula": "K2La2O(BO3)2", "space_group": "P2_1/c", "property": "refractive index and optical absorption", "method": {"name": "r²SCAN by independent particles, moved to HSE06's gap, without excitons, local fields, phonons or spin–orbit coupling", "program": "dft", "known_error": "In our tests on 54 crystals with direct gaps over 1.2 eV, it missed the refractive index measured below the gap by 3% on average, while Abbe numbers were about a quarter too high, and absorption near the edge was often only half the measured."}, "notes": ["r²SCAN misplaces the f levels of La, so the transitions from or to them are unreliable.", "The remaining notes are on the crystal's structure and ground state.", "The gap in r²SCAN is typically 20 to 30% too narrow, by our tests."], "structure": {"cell": {"a": 11.423, "b": 6.699, "c": 10.832, "beta": 117.26}, "sites": [["K", "4e", 0.0327, 0.0624, 0.2647], ["K", "4e", 0.1173, 0.7445, 0.0549], ["La", "4e", 0.321, 0.0824, 0.9142], ["La", "4e", 0.4802, 0.5463, 0.1795], ["B", "4e", 0.1941, 0.2469, 0.0879], ["B", "4e", 0.3029, 0.6536, 0.8537], ["O", "4e", 0.121, 0.1496, 0.9641], ["O", "4e", 0.1406, 0.1525, 0.6605], ["O", "4e", 0.1988, 0.7455, 0.8585], ["O", "4e", 0.332, 0.2424, 0.1388], ["O", "4e", 0.3495, 0.0327, 0.4118], ["O", "4e", 0.3659, 0.7491, 0.287], ["O", "4e", 0.4731, 0.6193, 0.5978]], "relaxed_in": "r²SCAN", "starting_structure": "a calculated one from the Materials Project"}, "values": {"refractive_index_at_long_wavelengths": 1.77, "electronic_permittivity": 3.13, "refractive_index_at_589_nm": 1.79, "refractive_index_at_589_nm_by_polarisation": {"at 52° from c": 1.78, "along b": 1.79, "at 24° from a": 1.8}, "birefringence_at_long_wavelengths": 0.027, "birefringence_at_589_nm": 0.028, "abbe_number": 51, "onset_of_direct_absorption_at_1_per_μm_eV": 6.22, "onset_above_band_gap_eV": 0.35, "onset_of_direct_absorption_at_10_per_μm_eV": 6.55, "direct_absorption_at_589_nm_per_μm": 0, "efficiency_of_an_ideal_solar_cell_0.5_μm_thick_by_direct_absorption_percent": 0.0}, "ground_state": {"method": "r²SCAN", "program": "dft", "energy_above_hull_meV_per_atom": 0, "magnetic_order": "none"}, "notes_on_the_results": {"notes": ["Every transition is moved up by 1.09 eV, which makes the least direct gap 5.89 eV, as in HSE06. That is also its band gap, to within 0.02 eV.", "The transition across r²SCAN's least direct gap, at Γ, is forbidden or nearly so: its Kane energy 2|p|²/m is under 0.01 eV. The first transition at that point whose mean Kane energy is 1 eV or more lies 1.00 eV higher.", "Direct absorption that is under 1 per μm, but can still matter in a thick piece, begins at the least direct gap of 5.89 eV.", "Some polarisation reaches 1 per μm at 6.19 eV, and at 6.37 eV all of them do, a spread of 0.18 eV. The first polarisation lies at 52° from a and the last at 19° from a, 71° apart.", "Up to 13 eV, the mean ε₂, smoothed by 0.1 eV, has a peak of 4.3 at 10.5 eV.", "The onsets share the error of HSE06's gap. In our tests on crystals other than halides to which it gave 4 to 6 eV, HSE06 missed 14 measured band gaps by 0.4 eV on average, nearly always too narrow, and 28 edges of absorption by as much, either way."]}, "run_times": {"this_property": ["HSE06 single point with band energies (52 atoms, 9 k-points, bands at 7 k-points): 2.6 min on 16 vCPUs (Intel Xeon).", "r²SCAN single point with independent-particle optics (52 atoms, 24 k-points, 252 empty bands, k·p interpolation between the k-points): 2.2 min on one H100 GPU.", "r²SCAN single point with independent-particle optics (52 atoms, 24 k-points, 1 k-point for the optics, 194 empty bands): 2.3 min on 4 vCPUs (AMD EPYC).", "Together these used 50 vCPU-minutes and 2.2 min of an H100."]}}